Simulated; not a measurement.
{"formula": "CaIrAs", "space_group": "P2_13", "property": "plasma frequency and Fermi velocity", "method": {"name": "r²SCAN", "program": "The DFT code and BoltzTraP2 26.3.1", "known_error": "In our tests on 28 metals, its plasma frequencies missed the measured ones by 13% in the median and were mostly too high, most of all in the magnets Fe and FeSn, at 1.7 and 2.6 times the measured."}, "notes": ["BoltzTraP2 interpolated the bands from 121 irreducible k-points. The sums over the Fermi surface are at 300 K, without spin–orbit coupling. The plasma frequency is Drude's, unscreened. All electrons are taken to have one mean free path λ, which isn't calculated. Correlations that make electrons heavier are left out."], "structure": {"cell": {"a": 6.38}, "sites": [["Ca", "4a", 0.1131, 0.1131, 0.1131], ["Ir", "4a", 0.4246, 0.4246, 0.4246], ["As", "4a", 0.8247, 0.8247, 0.8247]], "relaxed_in": "r²SCAN", "starting_structure": "a calculated one from the Alexandria database"}, "values": {"plasma_frequency_eV": 2.68, "rms_fermi_velocity_1e5_m_per_s": 5.42, "resistivity_times_mean_free_path_1e-16_ohm_m2": 37.4}, "ground_state": {"method": "r²SCAN", "program": "dft", "energy_above_hull_meV_per_atom": 34, "magnetic_order": "none"}, "notes_on_the_results": {"notes": ["On their own k-mesh, these sums have 0.20 states per eV and atom at the Fermi level."]}, "run_times": {"this_property": ["r²SCAN single point with band energies (12 atoms, 250 k-points, bands at 22 k-points): 36 s on 4 vCPUs (Intel Xeon).", "r²SCAN single point with band energies, 4 runs (12 atoms, 250 k-points): from 14 s (bands at 121 k-points) to 68 s (bands at 320 k-points) on 16 vCPUs, summing to 2.9 min.", "BoltzTraP2, band interpolation and Boltzmann transport, 3 runs (12 atoms, 5 bands): from 3 s (22 irreducible k-points) to 3 s (121 irreducible k-points) on 4 vCPUs (AMD EPYC), summing to 9 s.", "Together these used 49 vCPU-minutes."]}}